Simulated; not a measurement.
{"formula": "AgP3O8", "space_group": "C2/m", "property": "Seebeck coefficient against doping and temperature", "of": {"carriers": "holes"}, "method": {"name": "Boltzmann equation at a constant relaxation time, on HSE06's bands with spin–orbit coupling, as our own script fitted them to its levels and r²SCAN's", "program": "The DFT code and BoltzTraP2 26.3.1", "known_error": "In our only tests with gaps over 1 eV in r²SCAN, on three oxides and TiCoSb, whose gaps reach 2.2 eV, it fell short of all 14 measured coefficients, typically by a third."}, "notes": ["BoltzTraP2 interpolated the bands from 207 k-points that symmetry leaves distinct, and misses further points near the edges by about 1 meV.", "Each mass is that of one parabolic band with as many holes and the same conductivity or Seebeck coefficient.", "The values without an axis are for grains of all orientations side by side. In so low a symmetry the axes are the conductivity's principal ones, which are found anew at each doping and temperature.", "While one sign of carrier conducts, the coefficient depends on how the relaxation time changes with energy, and not on its length. The second set of values has scattering in proportion to the density of states, which in doped crystals missed measurements by more, nearly always falling short, and sometimes had the wrong sign.", "Doping only moves the Fermi level in the static crystal's bands, which is crude at 10²¹ per cm³. Phonon drag and polarons are left out, and whether the crystal can be so doped or so heated isn't calculated.", "The remaining notes are on the crystal's structure and ground state.", "r²SCAN puts Cu's and Ag's filled d levels too high, so such a compound's gap is typically 0.8 to 1.5 eV too narrow, and can close."], "caution": "Some of these results are doubtful; see the notes after them.", "structure": {"cell": {"a": 7.595, "b": 4.857, "c": 7.734, "beta": 86.93}, "sites": [["Ag", "2a", 0, 0, 0], ["P", "2c", 0, 0, 0.5], ["P", "4i", 0.3412, 0, 0.689], ["O", "4i", 0.2129, 0, 0.5398], ["O", "4i", 0.2663, 0, 0.8689], ["O", "8j", 0.0369, 0.2436, 0.3437]], "relaxed_in": "r²SCAN", "starting_structure": "a calculated one from the Open Quantum Materials Database"}, "values": {"net_doping_per_cm3": [1e+18, 1e+19, 1e+20, 1e+21], "seebeck_coefficient_microvolt_per_K": {"300 K": [819, 621, 422, 224], "600 K": [842, 643, 444, 242], "900 K": [844, 645, 446, 244]}, "seebeck_coefficient_with_scattering_by_density_of_states_microvolt_per_K": {"300 K": [817, 618, 422, 236], "600 K": [873, 674, 476, 276], "900 K": [874, 676, 477, 275]}, "seebeck_coefficient_by_axis_microvolt_per_K": {"best conducting": {"300 K": [821, 623, 424, 226], "600 K": [847, 649, 450, 248], "900 K": [849, 651, 452, 250]}, "second": {"300 K": [808, 609, 411, 213], "600 K": [838, 640, 441, 238], "900 K": [838, 639, 440, 237]}, "third": {"300 K": [827, 629, 430, 230], "600 K": [833, 634, 436, 234], "900 K": [836, 637, 438, 235]}}, "conductivity_over_relaxation_time_1e18_per_ohm_m_s": {"300 K": [0.0025, 0.025, 0.24, 2.3], "600 K": [0.0019, 0.019, 0.19, 1.8], "900 K": [0.0015, 0.015, 0.15, 1.5]}, "conductivity_over_relaxation_time_by_axis_1e18_per_ohm_m_s": {"best conducting": {"300 K": [0.0038, 0.038, 0.38, 3.6], "600 K": [0.003, 0.03, 0.3, 2.9], "900 K": [0.0025, 0.025, 0.25, 2.4]}, "second": {"300 K": [0.0019, 0.019, 0.18, 1.7], "600 K": [0.0013, 0.013, 0.13, 1.3], "900 K": [0.0011, 0.011, 0.11, 1.0]}, "third": {"300 K": [0.0017, 0.017, 0.17, 1.7], "600 K": [0.0013, 0.013, 0.13, 1.2], "900 K": [0.001, 0.01, 0.1, 0.97]}}, "fermi_level_below_the_valence_band_top_eV": {"300 K": [-0.19, -0.13, -0.07, -0.01], "600 K": [-0.43, -0.31, -0.19, -0.06], "900 K": [-0.67, -0.49, -0.31, -0.12]}, "conductivity_mass_in_electron_masses": {"300 K": [11, 11, 12, 12], "600 K": [15, 15, 15, 16], "900 K": [19, 19, 19, 19]}, "seebeck_mass_in_electron_masses": {"300 K": [12, 12, 12, 12], "600 K": [7.4, 7.4, 7.4, 6.9], "900 K": [5.0, 5.0, 5.0, 4.6]}, "highest_power_factor_over_relaxation_time_1e10_W_per_m_K2_s": {"300 K": 12, "600 K": 11, "900 K": 8.7}, "doping_at_that_power_factor_per_cm3": {"300 K": 1e+21, "600 K": 1e+21, "900 K": 1e+21}, "seebeck_coefficient_at_that_power_factor_microvolt_per_K": {"300 K": 224, "600 K": 242, "900 K": 244}, "gap_of_these_bands_eV": 4.86}, "ground_state": {"method": "r²SCAN", "program": "dft", "energy_above_hull_meV_per_atom": 42, "magnetic_order": "none"}, "notes_on_the_results": {"notes": ["The holes are so heavy that they may hop rather than move in bands, which the calculation assumes.", "The bands are r²SCAN's, corrected by a fit to HSE06's own levels at 51 k-points. Near the edges the fit misses a point that is left out of it by about 1 meV, on average.", "The bands have a gap of 4.86 eV, against a gap of 3.48 eV in r²SCAN with spin–orbit coupling.", "Within 0.3 eV of their top, the valence bands have maxima at a point near k = (0, 0.31, 0.5) (2 valleys). Here k is in the reciprocal axes of the conventional cell. Valleys with a barrier of under 15 meV between them count as one.", "The highest power factor is sought among the dopings of 10¹⁷ to 10²¹ per cm³ that give the coefficient the carriers' own sign, and leave the Fermi level within 0.5 eV of the gap. At 300, 600 and 900 K it is still rising at one of those limits."]}, "run_times": {"this_property": ["r²SCAN+SOC single point with band energies, 5 runs (12 atoms, 64 k-points): from 7 s (bands at 78 k-points) to 19 s (bands at 95 k-points) on 16 vCPUs, summing to 63 s.", "Gaussian-process model of a hybrid's correction to the bands, 3 runs: 1 s each on 4 vCPUs (AMD EPYC), summing to 3 s.", "HSE06+SOC single point with band energies, 2 runs (12 atoms, 36 k-points, light settings): 35 s (bands at 21 k-points) and 70 s (bands at 17 k-points) on 16 vCPUs.", "BoltzTraP2, band interpolation and Boltzmann transport (12 atoms, 6 bands, 207 irreducible k-points): 6 s on 4 vCPUs (AMD EPYC).", "BoltzTraP2, band interpolation and search for valleys (12 atoms, 6 bands, 207 irreducible k-points): 2 s on 4 vCPUs (AMD EPYC).", "Together these used 46 vCPU-minutes."]}}